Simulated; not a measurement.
{"formula": "Sb3SeBr4Cl3", "space_group": "P3m1", "property": "electric field gradients and quadrupole couplings", "method": {"name": "r²SCAN+rVV10", "program": "dft", "known_error": "In our tests on 74 crystals, 83 quadrupole couplings of various elements lay typically 10% from the measured ones, and within 25% four times in five, though small ones can be far off."}, "notes": ["The gradients are for atoms at rest. Vzz is the tensor's principal value of largest size. A coupling is the size of eQVzz/h, for the isotope's tabulated quadrupole moment Q (Stone, IAEA, INDC(NDS)-0833, 2021). A site's number counts its element's sites in the structure's order.", "Spin–orbit coupling is left out, which can move the gradients at and beside Sb. In our tests it moved some heavy elements' by next to nothing, and Bi's in Bi₂Se₃ by over half.", "The remaining notes are on the crystal's structure and ground state.", "The gap of a halide in r²SCAN+rVV10 is typically 25 to 35% too narrow, by our tests.", "With spin–orbit coupling a gap in r²SCAN+rVV10 is usually too narrow, so it needn't be nearer the real one than the gap without."], "values": {"sites": {"Sb": {"Vzz_1e21_V_per_m2": -15.9, "asymmetry": 0.05, "isotope": "121Sb", "quadrupole_coupling_size_MHz": 209, "highest_NQR_line_MHz": 62.6}, "Se": {"Vzz_1e21_V_per_m2": -0.47, "asymmetry": 0.0}, "Br1": {"Vzz_1e21_V_per_m2": 3.79, "asymmetry": 0.0, "isotope": "79Br", "quadrupole_coupling_size_MHz": 28.3, "highest_NQR_line_MHz": 14.1}, "Br2": {"Vzz_1e21_V_per_m2": -27.7, "asymmetry": 0.2, "isotope": "79Br", "quadrupole_coupling_size_MHz": 206, "highest_NQR_line_MHz": 104}, "Cl": {"Vzz_1e21_V_per_m2": -11.9, "asymmetry": 0.02, "Vzz_axis": "at 90° to its shortest bond (to Sb)", "isotope": "35Cl", "quadrupole_coupling_size_MHz": 23.5, "highest_NQR_line_MHz": 11.8}}}, "structure": {"cell": {"a": 7.948, "c": 6.275}, "sites": [["Sb", "3d", 0.1617, 0.8383, 0], ["Se", "1a", 0, 0, 0.2565], ["Br", "1b", "1/3", "2/3", 0.7028], ["Br", "3d", 0.5049, 0.4951, 0.2492], ["Cl", "3d", 0.8428, 0.1572, 0.7562]], "relaxed_in": "r²SCAN+rVV10", "starting_structure": "a calculated one from the Open Quantum Materials Database"}, "ground_state": {"method": "r²SCAN+rVV10", "program": "dft", "energy_above_hull_meV_per_atom": 58, "magnetic_order": "none"}, "notes_on_the_results": {"notes": ["Among the atoms of Cl, Vzz lies along 3 different directions.", "By Löwdin's projections, Cl's p orbital along the axis of Vzz holds 1.95 electrons, and the two across it 1.72 each on average. These counts move charge from anions to cations, so they compare only between sites with like neighbours, and to about 0.03 electron. In our tests such counts followed large changes of a gradient, but not always those of about 10%."]}, "run_times": {"this_property": ["r²SCAN+rVV10 single point with electric field gradients (11 atoms, 150 k-points): 42 s on 4 vCPUs (Intel Xeon).", "r²SCAN+rVV10 single point (11 atoms, 150 k-points): 55 s on 4 vCPUs (Intel Xeon).", "Together these used 6.5 vCPU-minutes."]}}